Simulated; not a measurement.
{"formula": "HfZr2Si2", "space_group": "P4/mbm", "property": "orbital make-up of the electronic states", "method": {"name": "r²SCAN, with Löwdin's projections of the states", "program": "our DFT code", "known_error": "In our tests on 61 crystals, our DFT code and VASP agreed within 0.05 eV on a centre and 1 point on a share nine times in ten, but another choice of orbitals often changes a share by 10 to 60% of itself, and typically moves a centre by 0.1 eV, or by 0.3 for an early metal's d and 0.7 for a metal's p."}, "notes": ["Our DFT code projects the states on free atoms' orbitals, made orthogonal by Löwdin's method, and our own script averages over energy, so counts and shares are approximate.", "A shell's centre is the mean energy of the middle 80% of its filled states, over all its element's atoms, and its marks are the means around their 10% and 90% points. Its count includes its share of the bonds, so a formally empty shell has one too.", "Energies are from the Fermi level, and states are counted down to −17 eV. A shell may have gaps between its marks, so its centre is a mean and needn't be a level. Weight in a distant band can pull a mark far out, and the centre too.", "Densities of states are of both spins, and are converged to about 5%, except beside narrow peaks and in dips. Those at the Fermi level are averaged over about 0.1 eV, so beside a steep edge they take in its tail.", "The rest of the states lies in shells that aren't named, such as most elements' outer s, or in no orbital, as between the atoms. Most metals' empty p shells aren't projected on, so their neighbours' counts and shares take in part of that weight.", "These states are calculated without spin–orbit coupling, which would split Hf 5d."], "values": {"filled_shells": {"Hf 5d": {"electrons_per_atom": 3.0, "centre_eV": -1.55, "lower_mark_eV": -5.1, "upper_mark_eV": -0.2}, "Zr 4d": {"electrons_per_atom": 3.2, "centre_eV": -1.93, "lower_mark_eV": -5.7, "upper_mark_eV": -0.3}, "Si 3p": {"electrons_per_atom": 3.0, "centre_eV": -3.02, "lower_mark_eV": -5.7, "upper_mark_eV": -1.3}}, "states_at_the_fermi_level_per_eV_per_atom": 0.72, "mean_states_per_eV_per_atom_in_ranges_from_the_fermi_level": {"−1.5 to 0 eV": 0.79, "−0.3 to 0 eV": 0.94, "0 to 0.3 eV": 0.58, "0 to 1.5 eV": 0.36}, "shares_at_the_fermi_level_percent": {"Zr 4d": 50, "Hf 5d": 33, "Si 3p": 6, "the rest": 11}, "states_at_the_fermi_level_per_eV_per_atom_of_its_element": {"Hf 5d": 1.18, "Zr 4d": 0.91, "Si 3p": 0.11}}, "structure": {"cell": {"a": 7.056, "c": 3.712}, "sites": [["Hf", "2a", 0, 0, 0], ["Zr", "4h", 0.1731, 0.6731, 0.5], ["Si", "4g", 0.3767, 0.8767, 0]], "relaxed_in": "r²SCAN", "starting_structure": "a calculated one from the Open Quantum Materials Database"}, "ground_state": {"method": "r²SCAN", "program": "our DFT code", "energy_above_hull_meV_per_atom": 0, "magnetic_order": "none"}, "notes_on_the_results": {"notes": ["Within 1.5 eV of the Fermi level the density of states, per eV and atom and averaged over about 0.1 eV, is highest (1.08) at −1.00 eV. It stays above half of that from −1.43 to −0.73 eV. Within 1.5 eV of the Fermi level it is lowest (0.18) at +1.05 eV."]}, "run_times": {"this_property": ["Our DFT code, r²SCAN single point with density of states (10 atoms, 250 k-points, 1,800-point k-mesh for the density of states): 18 s on 16 vCPUs (AMD EPYC)."]}}